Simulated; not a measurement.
{"formula": "Ru9Al3B8", "space_group": "P-62m", "property": "Mössbauer parameters", "of": {"nucleus": "99Ru"}, "method": {"name": "r²SCAN", "program": "dft", "known_error": "In our tests its isomer shifts missed 11 measured ones by 0.06 mm/s on average, of a range of 1.9."}, "notes": ["The parameters are for atoms at rest. Velocities are for the γ ray of 89.4 keV. The coupling is eQVzz, for the excited level's tabulated quadrupole moment Q of +231 mb (Stone, IAEA, INDC(NDS)-0833, 2021). A site's number counts its element's sites in the structure's order.", "The isomer shift is against Ru metal, from the density at the nucleus by a straight line that is fitted to the measured shifts of 11 sites. Four of those are complex ions, which we calculated in salts of our own choice. We haven't compared this nucleus's calculated couplings with measured ones."], "values": {"sites": {"Ru1": {"isomer_shift_mm_per_s": -0.4, "quadrupole_coupling_mm_per_s": -0.3, "Vzz_1e21_V_per_m2": -3.92, "asymmetry": 0.54, "Vzz_axis": "at right angles to c (towards a neighbouring Al)"}, "Ru2": {"isomer_shift_mm_per_s": -0.42, "quadrupole_coupling_mm_per_s": -0.3, "Vzz_1e21_V_per_m2": -3.86, "asymmetry": 0.72, "Vzz_axis": "at right angles to c"}}, "mean_isomer_shift_mm_per_s": -0.41}, "structure": {"cell": {"a": 9.117, "c": 2.919}, "sites": [["Ru", "3f", 0.1846, 0, 0], ["Ru", "6k", 0.1896, 0.7236, 0.5], ["Al", "3f", 0.4528, 0, 0], ["B", "2c", "1/3", "2/3", 0], ["B", "3f", 0.7174, 0, 0], ["B", "3g", 0.8278, 0, 0.5]], "relaxed_in": "r²SCAN", "starting_structure": "a calculated one from the Open Quantum Materials Database"}, "ground_state": {"method": "r²SCAN", "program": "dft", "energy_above_hull_meV_per_atom": 30, "magnetic_order": "none"}, "notes_on_the_results": {"notes": ["By Löwdin's projections, Ru1's d orbitals hold 7.28 electrons, and dxy + dx²−y² − (dxz + dyz)/2 − dz² is −0.39, with z along the axis of Vzz; Ru2's d orbitals hold 7.30 electrons, and dxy + dx²−y² − (dxz + dyz)/2 − dz² is −0.12, with z along the axis of Vzz. These counts move charge from anions to cations, so they compare only between sites with like neighbours, and to about 0.03 electron. A positive imbalance makes Vzz more positive, but uneven p orbitals, which aren't counted, often outweigh it."]}, "run_times": {"this_property": ["r²SCAN single point with electric field gradients, 2 runs (20 atoms): 14 s (612 k-points) and 17 s (1,078 k-points) on 16 vCPUs (AMD EPYC).", "r²SCAN single point (20 atoms, 612 k-points): 15 s on 16 vCPUs (AMD EPYC).", "Together these used 12 vCPU-minutes."]}}